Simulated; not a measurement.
{"formula": "Sr2CoGe2O7", "space_group": "P-42_1m", "property": "orbital make-up of the electronic states", "method": {"name": "r²SCAN+U (U = 2.3 eV on Co), with Löwdin's projections of the states", "program": "our DFT code", "known_error": "In our tests on eleven compounds of Cr to Ni, VASP's U, which acts on other orbitals than our DFT code's, gave the d states 1 to 9 points more of the valence edge, in one made the lowest empty state another band's, and moved the d states' centre up by up to 0.4 eV and the anion's p down by up to 0.6 in the five where those were compared, while another choice of orbitals often changes a share by 10 to 60% of itself."}, "notes": ["Our DFT code projects the states on free atoms' orbitals, made orthogonal by Löwdin's method, and our own script averages over energy, so counts and shares are approximate.", "A shell's centre is the mean energy of the middle 80% of its filled states, over all its element's atoms, and its marks are the means around their 10% and 90% points. Its count includes its share of the bonds, so a formally empty shell has one too.", "What a shell has below the lowest energy that is counted, as in the 2s bands of N, O and F, is left out, so its count can be short.", "Energies are from the valence-band top, and states are counted down to −12 eV, or −17 for Ge 4s. A shell may have gaps between its marks, so its centre is a mean and needn't be a level. Weight in a distant band can pull a mark far out, and the centre too.", "The U lowers the filled states of the shell that it acts on and raises the empty ones, so these figures depend on its size.", "The shares of the highest filled and the lowest empty state are means over any states that are degenerate with them. Those within 0.3 eV can differ, since a flatter band nearby can outweigh that state.", "The empty d shell of Sr is projected on for the shares, and not for the counts.", "The d shell of Sr is wide enough to take in part of the neighbours' states, so its weight in the filled states can be too high.", "The remaining notes are on the crystal's structure and ground state.", "In our tests on oxides, the gap in r²SCAN with a U missed measured ones by 0.5 eV on average, and was about as often too wide as too narrow.", "r²SCAN+U can choose the wrong magnetic order, or give one to a crystal that really has none."], "caution": "Some of these results are doubtful; see the notes after them.", "values": {"filled_shells": {"Co 3d": {"electrons_per_atom": 7.2, "centre_eV": -2.37, "lower_mark_eV": -5.1, "upper_mark_eV": -0.2}, "Ge 4s": {"electrons_per_atom": 0.5, "centre_eV": -7.78, "lower_mark_eV": -8.8, "upper_mark_eV": -5.9}, "Ge 4p": {"electrons_per_atom": 1.0, "centre_eV": -4.86, "lower_mark_eV": -6.1, "upper_mark_eV": -3.0}, "O 2p": {"electrons_per_atom": 5.1, "centre_eV": -3.24, "lower_mark_eV": -5.9, "upper_mark_eV": -1.6}}, "shares_within_0.3_eV_of_the_valence_band_top_percent": {"Co 3d": 73, "O 2p": 25, "Sr 4d": 1, "Ge 4p": 1, "the rest": 1}, "shares_within_0.3_eV_of_the_conduction_band_bottom_percent": {"O 2p": 13, "Ge 4s": 10, "Sr 4d": 2, "Ge 4p": 1, "Co 3d": 1, "the rest": 73}, "shares_of_the_highest_filled_state_percent": {"Co 3d": 71, "O 2p": 27, "Sr 4d": 1, "the rest": 1}, "shares_of_the_lowest_empty_state_percent": {"O 2p": 10, "Ge 4s": 10, "Sr 4d": 2, "the rest": 78}}, "structure": {"cell": {"a": 8.182, "c": 5.328}, "sites": [["Sr", "4e", 0.1653, 0.6653, 0.4933], ["Co", "2a", 0, 0, 0], ["Ge", "4e", 0.3574, 0.8574, 0.0496], ["O", "2c", 0, 0.5, 0.8179], ["O", "4e", 0.3615, 0.8615, 0.7264], ["O", "8f", 0.0815, 0.1798, 0.7909]], "relaxed_in": "r²SCAN+U (U = 2.3 eV on Co)", "starting_structure": "a measured one from the Crystallography Open Database"}, "ground_state": {"method": "r²SCAN+U", "program": "our DFT code", "energy_above_hull_meV_per_atom": 0, "magnetic_order": "antiferromagnetic"}, "notes_on_the_results": {"notes": ["The rest of the states lies in shells that aren't named, such as most elements' outer s, or in no orbital, as between the atoms. At the conduction-band bottom it is so large that the named shells are a poor description. Most metals' empty p shells aren't projected on, so their neighbours' counts and shares take in part of that weight.", "The remaining notes are on the crystal's structure and ground state.", "One compound that might be among its lowest competing phases, Co₂₉Ge₁₃O₅₆ (from the Materials Project, space group R3, with 98 atoms in its primitive cell), went uncalculated, so the energy above the hull may be too low.", "The electrons with a U may settle in several states, and this is the lowest that a search found in this cell."]}, "run_times": {"this_property": ["Our DFT code, r²SCAN+U single point with density of states, 2 runs (24 atoms, 45 k-points, 539-point k-mesh for the density of states, spin-polarised): 87 s to 1.9 min each on 16 vCPUs (AMD EPYC).", "Of these, the runs added for the analysis of the shells used 23 vCPU-minutes.", "Of these, the runs added for the analysis of the band edges used 30 vCPU-minutes."]}}